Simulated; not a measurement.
{"formula": "AgZnGaSe3", "space_group": "Cm", "property": "lattice thermal conductivity", "of": {"temperature_K": 600}, "method": {"name": "the phonons' Boltzmann equation with three-phonon, four-phonon and isotope scattering, and wave-like tunnelling between branches, on forces from r²SCAN+rVV10", "program": "The DFT code, phono3py 4.13 and FourPhonon 1.3, with our own scripts for the force constants", "known_error": "In our tests near 300 K, some in PBEsol, crystals that were too anharmonic for this method or had imaginary modes came out at 0.3 to 4 times the measured value."}, "notes": ["The crystal is taken as perfectly ordered, and any mixing of its elements on one kind of site, as in a solid solution, would usually lower the conductivity, and greatly if their masses differ widely.", "An element's sites are numbered in the order in which the structure lists them.", "Wavevectors q are in the reciprocal axes of the conventional cell.", "The remaining notes are on the crystal's structure and ground state.", "r²SCAN+rVV10 puts Cu's and Ag's filled d levels too high, so such a compound's gap is typically 0.6 to 1.1 eV too narrow, and can close."], "caution": "Some of these results are doubtful; see the notes after them.", "values": {"conductivity_W_per_m_K": null}, "structure": {"cell": {"a": 13.524, "b": 3.984, "c": 5.9, "beta": 116.03}, "sites": [["Ag", "2a", 0, 0, 0], ["Zn", "2a", 0.3318, 0, 0.345], ["Ga", "2a", 0.6635, 0, 0.6589], ["Se", "2a", 0.1752, 0, 0.9169], ["Se", "2a", 0.4972, 0, 0.2873], ["Se", "2a", 0.8212, 0, 0.5713]], "relaxed_in": "r²SCAN+rVV10", "starting_structure": "a calculated one, made by putting other elements into a structure from the Materials Project or the Crystallography Open Database and relaxing it with the learned potential PET-OMat"}, "ground_state": {"method": "r²SCAN+rVV10", "program": "dft", "energy_above_hull_meV_per_atom": 21, "magnetic_order": "none"}, "notes_on_the_results": {"notes": ["The conductivity isn't settled, since in displacements as large as thermal motion's at 600 K the cubic forces are 30.8% of the harmonic ones, and we trust force constants of the lattice at rest only up to 30%. The fitted force constants give no imaginary phonon.", "Its phonons' widths are on average 8.3% of their frequencies, where we trust this perturbation theory only up to 8%. Without four-phonon scattering, whose calculated rates are unsure once they are so high, the mean width would be 5.0%. The solution itself came to 0.84 W/(m K), as a mean over directions. That and the figures below may be far off, and count as no values. In our tests, crystals that were too anharmonic mostly came out at 0.4 to 0.9 times their measured conductivities, but CuI at 4 times. The force constants were fitted to the forces in 244 randomly displaced supercells, with Born charges found by perturbation theory with r²SCAN.", "By direction, the solution came to 0.76 W/(m K) along a, 1.03 along b and 0.71 along c, and its principal values are 0.70, 0.79 and 1.03. The lowest lies 9° from c.", "The heat capacity is 1.72 MJ/(m³ K). In displacements as large as classical thermal motion's, the cubic forces are 31% of the harmonic ones. The strongest bonds set that figure, which says little of a loosely held atom. Over all the modes, most of which carry little heat, the phonons' widths are on average 8.3% of their frequencies, and would be 5.0% without four-phonon scattering. Four-phonon collisions make 44% of the scattering of those that carry the heat.", "Half of the heat is carried by phonons below 36 cm⁻¹, and nine tenths below 104, in a spectrum that reaches 287. Half is carried by free paths of over 7.0 nm, in modes that hold 0.85% of the heat capacity. Half is carried by phonons that are faster than 1.9 km/s, and half by those that live longer than 3.7 ps. These medians follow whichever modes still carry the heat, so more scattering can raise them.", "By frequency, in steps of 20 cm⁻¹ from zero, the shares of the heat are 29, 24, 14, 13, 8, 4, 2 and 1%, with 5% above 160. By branch, counted from the lowest at each wavevector, the first 6 carry 10, 33, 14, 13, 4 and 8%, and the other 12 together 18%.", "These are the 8 modes with the largest shares of the heat on this mesh of 2,210 wavevectors, each with its number of equivalent wavevectors, its frequency, speed and lifetime, and their joint share: branch 2 at q = (1/5, 0, 0), ×2, 14 cm⁻¹, 2.4 km/s, 100 ps, 4.2%; branch 2 at q = (3/65, 0, 1/13), ×2, 11 cm⁻¹, 2.0 km/s, 140 ps, 3.9%; branch 2 at q = (0, 1/17, 0), ×2, 12 cm⁻¹, 2.3 km/s, 83 ps, 3.3%; branch 3 at q = (1/5, 0, 0), ×2, 23 cm⁻¹, 4.1 km/s, 25 ps, 3.1%; branch 2 at q = (2/13, 0, −1/13), ×2, 10 cm⁻¹, 2.1 km/s, 89 ps, 2.5%; branch 1 at q = (2/13, 0, −1/13), ×2, 9 cm⁻¹, 2.1 km/s, 63 ps, 1.8%; branch 3 at q = (3/65, 0, 1/13), ×2, 24 cm⁻¹, 4.2 km/s, 12 ps, 1.6%; branch 2 at q = (1/5, 1/17, 0), ×4, 16 cm⁻¹, 2.0 km/s, 30 ps, 1.5%. The modes nearest Γ also stand for the longer waves that the mesh misses, so their shares, and those of the lowest frequencies, depend on the mesh. The four-phonon rates are sampled at random, so the lifetime and share of a mode that is scattered mostly that way can be far off.", "It would be 92% higher without four-phonon scattering, the same with one isotope of each element, and 1% lower by relaxation times, which treat every collision as resisting the flow. The rise without four-phonon scattering is more than those collisions' share suggests, partly since it rests on modes with little other scattering, which are sampled coarsely. Tunnelling between modes gives 19% of it, or 0.16 W/(m K), which is left out of the shares of the heat above. Our own correction for the longest sound waves, which phono3py's mesh samples poorly, gives 11% of the conductivity. In grains of 100 nm, whose walls scatter every phonon, it is 0.68 W/(m K), or 81% as much. Of the heat in those grains, tunnelling aside, half is carried below 48 cm⁻¹ and nine tenths below 116, and the lowest three branches carry 45%. With the bulk crystal's tunnelling, the conductivity within such a grain is 0.59 W/(m K) along a, 0.91 along b and 0.55 along c. Tunnelling isn't calculated again for the mean values without four-phonon scattering, with one isotope of each element and in grains, but is held at 0.16 W/(m K).", "By the fitted force constants, the lowest optical mode at Γ is 31 cm⁻¹, moving the atoms mostly along b, with 47% of its kinetic energy on Ag, 33% on Se (14% on Se2 and 13% on Se3) and 13% on Zn; and the lowest mode of the waves that double the cell, at the zone-boundary point q = (1, 0, 0), is 23 cm⁻¹, moving the atoms mostly along b, with 66% of its kinetic energy on Ag and 31% on Se (28% on Se2). Under 40 cm⁻¹ the fit can be off by tens of cm⁻¹, and can hide a weak instability.", "At 600 K its phonons are strongly damped. Heat then also shifts their frequencies, which is left out, and can change the value by a third or more.", "A separate calculation of its harmonic spectrum, by frozen waves, found no imaginary mode at its own wavevectors."]}, "run_times": {"this_property": ["Drawing of randomly displaced supercells: 1 s on 4 vCPUs (AMD EPYC).", "r²SCAN+rVV10 single point, 238 runs: from 9 s (18 atoms, 12 k-points) to 2.2 min (24 atoms, 18 k-points) on 4 vCPUs, summing to 1.9 h.", "r²SCAN+rVV10 single point, 10 runs: from 8 s (24 atoms, 18 k-points) to 22 s (30 atoms, 12 k-points) on 16 vCPUs, summing to 2.1 min.", "r²SCAN DFPT permittivity and Born charges with their ground state (6 atoms, 315 k-points, further k-points of its own for the field's response): 45 s on 16 vCPUs (AMD EPYC).", "phono3py and FourPhonon, phonon Boltzmann transport with three-phonon scattering and randomly sampled four-phonon processes, after a fit of force constants to given forces (6 atoms, 2,210 three-phonon q-points): 6.9 min on 16 vCPUs (AMD EPYC).", "Together these used 10 vCPU-hours."]}}